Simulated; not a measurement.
{"formula": "Ta6MoCr", "space_group": "I4/mmm", "property": "magnetic ground state among collinear orders", "method": {"name": "r²SCAN", "program": "dft", "known_error": "On metals of V to Ni other than oxides and halides in our tests, it told rightly whether a magnet has a net moment or is an antiferromagnet in 82 of 96, made strong magnets' net moments 14% too large on average, and gave moments to 13 of 22 that have no magnetic order. Its competing phases and elements may have used any of our builds. Put on one zero, their energies agreed within 0.13 meV per atom in nine of ten, but about one magnetic run in fifty ended in another state."}, "notes": ["The moments are spins alone, and a site's is that within a sphere whose radius is about 0.4 of its atom's shortest bond.", "A label such as Ta2 counts that element's sites, in the structure's order.", "The values with spin–orbit coupling rest on a further run, with no atom moved and the spins started along c. All the others leave it out.", "Moments that are too large can reverse the polarisation's sign, as they do in iron.", "r²SCAN puts the magnetic metals Cr, Fe and Co too low in energy beside many of their compounds, so one that has been made can seem unstable, most of all where that element is among its competing phases.", "In our tests r²SCAN made most magnetic metals' net moments too large, a few by over half. A weak moment can be several times too large, and even a large one may not be real."], "caution": "Some of these results are doubtful; see the notes after them.", "structure": {"cell": {"a": 4.545, "c": 13.157}, "sites": [["Ta", "4e", 0, 0, 0.2515], ["Ta", "8g", 0, 0.5, 0.1181], ["Mo", "2a", 0, 0, 0], ["Cr", "2b", 0, 0, 0.5]], "relaxed_in": "r²SCAN", "starting_structure": "a calculated one from the Alexandria database"}, "values": {"magnetic_order": "ferromagnetic", "kind_of_order_is_decided_in_this_method": false, "net_moment_μB_per_formula_unit": 1.2, "magnetisation_T": 0.1, "site_moments_μB": {"Ta2": -0.07, "Mo": 0.09, "Cr": 1.48}, "spin_polarisation_at_fermi_level_percent": -26, "with_spin_orbit": {"sizes_of_spin_moments_μB": {"Cr": 1.53}, "net_spin_moment_μB_per_formula_unit": 1.36}, "without_it_on_the_same_k_points": {"sizes_of_spin_moments_μB": {"Cr": 1.5}, "net_spin_moment_μB_per_formula_unit": 1.34}, "list_of_orders": [{"order": "parallel spins", "energy_meV_per_magnetic_atom": 0}, {"order": "spins opposed in none of the Cr–Cr pairs at 4.55 Å and all at 7.31 Å", "energy_meV_per_magnetic_atom": 2.8}, {"order": "spins opposed in 1/4 of the Cr–Cr pairs at 4.55 Å and 1/4 at 7.31 Å", "energy_meV_per_magnetic_atom": 4.0}, {"order": "spins opposed in all of the Cr–Cr pairs at 4.55 Å and half at 7.31 Å", "energy_meV_per_magnetic_atom": 19.0}]}, "ground_state": {"method": "r²SCAN", "program": "dft", "energy_above_hull_meV_per_atom": 56}, "notes_on_the_results": {"notes": ["By their coarse meshes of k-points, the list's energies can be several meV off.", "The polarisation is averaged over about 0.1 eV, and is negative since it favours the minority spin.", "The magnetic order is undecided, since the lowest states are too close to rank with confidence. One of them has opposed spins and no net moment, and the values are for another.", "This is the lowest state found from ten collinear starts. The list's distances and energies, per Cr, are from rougher runs with fewer k-points, on the structure relaxed from parallel spins. With the full k-points, and relaxed only where that promised a gain, the best other state lies 1.2 meV per Cr higher. The list leaves out further states, from +25 up."]}}